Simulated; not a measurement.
{"formula": "FeSb2S4", "space_group": "Pnma", "property": "the elastic constants, and the bulk, shear and Young's moduli, in a hybrid", "method": {"name": "small strains in a hybrid, starting from the crystal as relaxed in r²SCAN0", "program": "dft", "run_in": "r²SCAN0", "as_run": ["The DFT code strained the relaxed crystal in r²SCAN0. Its stresses aren't corrected for its coarse k-mesh, since we make no such correction for a magnetic insulator."], "by_quantity": ["bulk modulus: r²SCAN0, Hill's mean"], "in_general": "The crystal is strained slightly along each independent direction, in the hybrid that relaxed it and its own magnetic order. Each cell's atoms are relaxed on a coarse k-mesh, and r²SCAN's change of stress on a fine one corrects for that, except in a magnetic or correlated insulator, or where a strain nearly closes r²SCAN's gap. The moduli are Hill's means at 0 K. The DFT code relaxes the crystal and each strained cell's atoms, and gives the stresses. Our own scripts combine them and fit the constants."}, "notes": ["The DFT code strained the relaxed crystal in r²SCAN0. Its stresses aren't corrected for its coarse k-mesh, since we make no such correction for a magnetic insulator."], "caution": "Some of these results are doubtful; see the notes after them.", "structure": {"cell": {"a": 11.732, "b": 3.747, "c": 14.66}, "sites": [["Fe", "4c", 0.1795, 0.25, 0.1612], ["Sb", "4c", 0.0421, 0.25, 0.6236], ["Sb", "4c", 0.3541, 0.25, 0.4438], ["S", "4c", 0.0692, 0.25, 0.309], ["S", "4c", 0.2012, 0.25, 0.7257], ["S", "4c", 0.2725, 0.25, 0.0033], ["S", "4c", 0.4479, 0.25, 0.593]], "relaxed_in": "r²SCAN0", "starting_structure": "a measured one from the Crystallography Open Database"}, "values": {"bulk_modulus_in_GPa": 30, "shear_modulus_in_GPa": 19, "Young's_modulus_in_GPa": 47}, "notes_on_the_results": {"notes": ["Elastic constants in GPa (atoms relaxed under strains of about 1%, x along a and y in the plane of a and b, averaged over magnetic domains): C₁₁ = 44.2, C₁₂ = 28.0, C₁₃ = 15.6, C₂₂ = 107, C₂₃ = 22.1, C₃₃ = 31.8, C₄₄ = 18.8, C₅₅ = 15.5, C₆₆ = 30.9.", "A polycrystal, by Hill's mean: bulk modulus 30.4 GPa, shear modulus 19.1 GPa, Young's modulus 47.3 GPa, Poisson's ratio 0.24. The crystal is so anisotropic that the mean is only a rough guide, since Reuss's and Voigt's bounds put the bulk modulus between 25.9 and 34.9 GPa."]}, "run_times": {"this_calculation": ["r²SCAN0 relaxation in a fixed cell for the elastic constants, 9 runs (56 atoms, 2 k-points, spin-polarised): from 76 s (1 step) to 3.0 min (7 steps) on 32 vCPUs, summing to 21 min."]}}